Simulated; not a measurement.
{"formula": "La2GeSi", "space_group": "Cmc2_1", "property": "Bader charges", "method": {"name": "r²SCAN, with Bader's analysis of the density", "program": "our DFT code", "known_error": "In our tests on over 100 crystals, our DFT code's and VASP's mean charges of an element differed by 0.01 e in the median, and by about 0.3 e at most, in perchlorates, where our DFT code's match a calculation with all the electrons."}, "notes": ["A Bader charge is not an oxidation state: in a salt it's usually smaller, and in an alloy it also counts how the atoms share the space.", "Our own script averages the atoms' charges, and gives any maximum of the density on a bond between two like atoms of a non-metal or metalloid to those atoms.", "Electrons between the atoms, as in an electride, count as an atom's unless the density has a maximum there."], "values": {"mean_charges_e": {"La": 1.25, "Ge": -1.28, "Si": -1.22}, "mean_basin_volumes_Å3": {"La": 25.2, "Ge": 27.6, "Si": 27.3}}, "structure": {"cell": {"a": 4.599, "b": 13.666, "c": 6.71}, "sites": [["La", "4a", 0, 0.049, 0], ["La", "4a", 0, 0.2258, 0.4974], ["Ge", "4a", 0, 0.4048, 0.188], ["Si", "4a", 0, 0.4038, 0.8087]], "relaxed_in": "r²SCAN", "starting_structure": "a calculated one from the Open Quantum Materials Database"}, "ground_state": {"method": "r²SCAN", "program": "our DFT code", "energy_above_hull_meV_per_atom": 19, "magnetic_order": "none"}, "run_times": {"this_property": ["Our DFT code, r²SCAN single point with Bader charges (8 atoms, 432 k-points): 83 s on 4 vCPUs (Intel Xeon)."]}}